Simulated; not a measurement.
{"what": "The passage of one W atom through monolayer 1T-PtS₂ with no defect.", "series": ["Metals through monolayer 1T-PtS₂ with no defect (the metal changes)", "W through openings in monolayer 1T-PtS₂ (the opening changes)", "W through sheets with no defect (the sheet changes)"], "method": "Plane-wave PAW DFT in our DFT code, with a smooth cutoff about 570 eV, Gaussian smearing of 0.01 eV, a dipole correction and a search for lower electronic states at each minimum and top. Structures, and every value that names no other method, are from r²SCAN+rVV10 on Γ alone, at its own lattice constant. The values of HSE06+rVV10, rev-vdW-DF2, RPBE are single points at those structures, and not their own minima or saddles. HSE06's rVV10 has our DFT code's own fitted damping. RPBE has no dispersion. Each value under energies includes the change that r²SCAN+rVV10 gave on a Γ-centred 3×3 k-mesh. The periodic cell is neutral, with one guest, and the sheet free-standing, with no substrate, metal film or field. Energies are static, with no zero-point or thermal terms, and with collinear spin and no spin–orbit coupling.", "search": "The learned potential PET-MAD-S 1.6 proposed the structures: it dropped the atom on up to ten spots of each face (or of one, where they're alike) and put it at 16 random places in the sheet, all within 2.4 Å of the cell's middle, and relaxed 5 ways through, of which 3 had their minima relaxed in DFT. The minima and tops given here were then relaxed in r²SCAN+rVV10, with every atom free and the cell fixed, the tops by a climbing elastic band. The atom was also dropped on any of the usual sites that those lacked in r²SCAN+rVV10 itself. The path is the lowest over all those hops, which may be joined through copies by symmetry. Hops that looked far lower than the highest weren't climbed. No search was made for a path on which one of the sheet's atoms goes on in the guest's place, so a lower route may exist. The landings and the path were chosen on the coarser k-mesh. In choosing the deepest minimum, one more within 0.15 eV of the lowest was also compared on the finer one.", "lab_check": "The barriers are unchecked, as we found no measured one for a metal's passage through a known opening. Against related measurements, mostly on supported sheets or bulk crystals, r²SCAN+rVV10 missed two of our marks. Taking a top under the free atom's energy plus 0.3 eV as passable, it gave 4 of 5 reported outcomes (3 of them inferred with DFT's help), but not the only one that was blocked, Au at bilayer silica. For K on graphene it gave a binding 46% (0.46 eV) stronger, and a height just over 7% lower, than those on graphite, against marks of 25% and 7%. It met our marks on 6 bond lengths in graphene's holes (1.2% off on average; 4 are EXAFS fits of N-doped carbon powders) and on adatoms' sites and magnetism (5 of 6 right, but not Co's site).", "known_errors": "The search can miss a lower path or minimum. A second one, with other random starts and twice the effort, moved 5 of 58 random cases' barriers by over 0.1 eV: one down by 0.4 eV (53%), and four up by 8 to 14%. Another learned potential led DFT to a barrier over 0.1 eV lower in 2 of 27 (by 4 to 5%), and to such a deeper minimum in 1 of 28 (by 7% of its binding). Cells about twice as large moved 10 barriers by 0.05 eV on average (1.5% of their mean, but 45% of the smallest), and their binding energies by up to 7%, though the cases that depend most on the k-mesh weren't among them. In 4 cases VASP, on the same structures, differed by up to 0.02 eV in the barrier (at most 8%) and up to 0.13 eV in the binding energy (29% of that one).", "definitions": "A minimum counts if the guest has pulled none of the sheet's atoms from its place, or else only where no other was found. A landing is the lowest such one that an atom dropped from that side relaxed into, which can lie within the sheet, or at which the proposed paths stopped at over 1.8 Å from the middle on that side, if the way from there has the same top. A barrier is the path's top over that landing, so it leaves out the energy to get away again afterwards. The binding energy is the free atom's and the empty sheet's, less that of the deepest minimum that counts, which needn't lie on the path. A height is over the sheet's middle plane, as that lies about the atom. The solid metal is bcc W.", "doubts": ["Some of these results are doubtful; see the notes after them."], "empty_sheet": {"cell": "Pt16S32", "unstrained_lattice_constant_A": 3.524, "faces_are_alike": true, "widest_straight_channel_radius_to_the_nuclei_A": 1.16, "cell_moment_muB": {"r²SCAN+rVV10": 0.0, "HSE06+rVV10": 0.0, "rev-vdW-DF2": 0.0, "RPBE": 0.0}, "highest_filled_and_lowest_empty_level_from_the_upper_vacuum_eV": {"r²SCAN+rVV10": [-6.82, -4.58], "HSE06+rVV10": [-7.11, -4.36]}}, "free_atom_moment_muB": {"r²SCAN+rVV10": 6.0, "HSE06+rVV10": 6.0, "rev-vdW-DF2": 6.0, "RPBE": 6.0}, "outcome": "In r²SCAN+rVV10 the cell's moment is 2 μB at the upper landing and 0 at the top, so the barrier assumes that the spin changes freely on the way. In its deepest minimum the guest has taken the site of one Pt, which it has pushed 1.9 Å away. That minimum still counts, as that atom keeps at least half of its bonds.", "energies": {"barrier_from_above_eV": {"r²SCAN+rVV10": 1.94, "HSE06+rVV10": 1.95, "rev-vdW-DF2": 1.78, "RPBE": 1.98}, "binding_energy_eV": {"r²SCAN+rVV10": 5.98, "HSE06+rVV10": 5.76, "rev-vdW-DF2": 6.49, "RPBE": 5.47}, "top_over_the_free_atom_eV": {"r²SCAN+rVV10": -4.01, "HSE06+rVV10": -3.71, "rev-vdW-DF2": -4.69, "RPBE": -3.46}, "top_over_the_deepest_minimum_eV": {"r²SCAN+rVV10": 1.97, "HSE06+rVV10": 2.05, "rev-vdW-DF2": 1.8, "RPBE": 2.01}, "deepest_minimum_over_the_solid_metal_eV": {"r²SCAN+rVV10": 2.38}, "top_over_the_solid_metal_eV": {"r²SCAN+rVV10": 4.35}}, "agreement": {"barrier_from_above": "The 4 functionals span 0.20 eV (10% of r²SCAN+rVV10's value), and agree on the sign.", "binding_energy": "The 4 functionals span 1.02 eV (17% of r²SCAN+rVV10's value), and agree on the sign.", "top_over_the_free_atom": "The 4 functionals span 1.23 eV (31% of r²SCAN+rVV10's value), and agree on the sign."}, "rates": {"about": "log₁₀ of the passages a second of an atom at the upper landing, by Arrhenius's law with an assumed, and not calculated, attempt frequency of 10¹³ per second. It leaves out getting away on the far side, and the atom's leaving by easier ways.", "at_100_C": {"r²SCAN+rVV10": -13.2, "HSE06+rVV10": -13.3, "rev-vdW-DF2": -11.0, "RPBE": -13.7, "spread_in_decades": 2.7}, "at_400_C": {"r²SCAN+rVV10": -1.5, "HSE06+rVV10": -1.6, "rev-vdW-DF2": -0.3, "RPBE": -1.8, "spread_in_decades": 1.5}}, "landing_from_above": {"height_A": 0.52, "nearest_neighbours_A": {"S": [2.26, 2.26, 2.36, 2.41], "Pt": [2.51]}, "guest_hirshfeld_moment_muB": 0.83, "guest_bader_charge_e": 1.69, "sheet_bonds_opened": ["Pt–S from 2.39 to 3.23 Å", "Pt–S from 2.39 to 4.17 Å", "Pt–S from 2.39 to 4.17 Å"], "largest_move_of_a_sheet_atom_A": 1.89, "cell_moment_muB": {"r²SCAN+rVV10": 2.0, "HSE06+rVV10": 2.0, "rev-vdW-DF2": 2.0, "RPBE": 2.0}, "highest_filled_and_lowest_empty_level_from_the_upper_vacuum_eV": {"r²SCAN+rVV10": [-5.45, -5.01], "HSE06+rVV10": [-5.61, -4.84]}}, "deepest_minimum": {"height_A": -0.44, "nearest_neighbours_A": {"S": [2.26, 2.29, 2.4, 2.4], "Pt": [2.51, 3.12]}, "guest_hirshfeld_moment_muB": 0.93, "guest_bader_charge_e": 1.68, "sheet_bonds_opened": ["Pt–S from 2.39 to 4.39 Å", "Pt–S from 2.39 to 3.23 Å", "Pt–S from 2.39 to 3.99 Å"], "largest_move_of_a_sheet_atom_A": 1.93, "cell_moment_muB": {"r²SCAN+rVV10": 2.0, "HSE06+rVV10": 2.0, "rev-vdW-DF2": 2.0, "RPBE": 2.0}, "highest_filled_and_lowest_empty_level_from_the_upper_vacuum_eV": {"r²SCAN+rVV10": [-5.49, -5.08], "HSE06+rVV10": [-5.69, -4.87]}}, "top_of_the_path": {"height_A": -0.06, "nearest_neighbours_A": {"S": [2.25, 2.27, 2.29, 2.52], "Pt": [2.43, 2.79, 2.97]}, "guest_hirshfeld_moment_muB": 0.0, "guest_bader_charge_e": 1.62, "sheet_bonds_opened": ["Pt–S from 2.39 to 4.37 Å", "Pt–S from 2.39 to 3.70 Å", "Pt–S from 2.39 to 3.62 Å", "Pt–S from 2.39 to 3.02 Å"], "sheet_bonds_made": ["Pt–Pt from 3.52 to 2.51 Å", "Pt–Pt from 3.52 to 2.80 Å"], "largest_move_of_a_sheet_atom_A": 1.59, "cell_moment_muB": {"r²SCAN+rVV10": 0.0, "HSE06+rVV10": 0.0, "rev-vdW-DF2": 0.0, "RPBE": 0.0}, "highest_filled_and_lowest_empty_level_from_the_upper_vacuum_eV": {"r²SCAN+rVV10": [-5.59, -5.17], "HSE06+rVV10": [-5.71, -5.03]}, "energy_of_bending_the_sheet_alone_eV": 6.34}, "path": {"about": "From above to below, in r²SCAN+rVV10, without the finer mesh. Energies count from the landing from above, and the images' include the smearing's entropy.", "steps": [{"minimum_eV": 0.0, "height_A": 0.52, "nearest_neighbours_A": {"S": [2.26, 2.26, 2.36, 2.41], "Pt": [2.51]}}, {"hop": "climbed", "top_eV": 1.87, "images_height_A": [0.52, 0.35, 0.35, 0.35, 0.2, -0.06, -0.34, -0.7, -0.52], "images_eV": [0.0, 0.79, 0.79, 0.05, 0.85, 1.87, 1.72, 1.23, 0.0], "images_cell_moment_muB": [2.0, 2.0, 2.0, 2.0, 2.0, 0.0, 0.0, 0.0, 2.0], "its_dips_relaxed": [{"minimum_eV": -0.01, "height_A": 0.44, "nearest_neighbours_A": {"S": [2.26, 2.29, 2.4, 2.4], "Pt": [2.51, 3.12]}}]}, {"minimum_eV": 0.0, "height_A": -0.52, "nearest_neighbours_A": {"S": [2.26, 2.26, 2.36, 2.41], "Pt": [2.51]}}], "higher_paths_tops_eV": [3.12, 3.12, 3.12]}, "structures": {"about": "Cartesian positions in Å, from r²SCAN+rVV10, of the guest and of 24 of the sheet's atoms about its way.", "cell": [[14.094, 0.0, 0.0], [-7.047, 12.206, 0.0], [0.0, 0.0, 16.0]], "empty": ["Pt -0.88 1.53 0.00", "S 0.88 0.51 1.25", "S -0.88 -0.51 -1.25", "S -0.88 3.56 1.25", "S -2.64 2.54 -1.25", "Pt 2.64 -4.58 0.00", "Pt 0.88 -1.53 0.00", "S 2.64 -2.54 1.25", "S 0.88 -3.56 -1.25", "Pt 2.64 1.53 0.00", "S 4.40 0.51 1.25", "S 2.64 -0.51 -1.25", "Pt 0.88 4.58 0.00", "S 2.64 3.56 1.25", "S 0.88 2.54 -1.25", "Pt 4.40 -1.53 0.00", "S 4.40 2.54 -1.25", "Pt -4.40 1.53 0.00", "S -2.64 0.51 1.25", "S -4.40 -0.51 -1.25", "Pt -0.88 -4.58 0.00", "Pt -2.64 -1.53 0.00", "S -0.88 -2.54 1.25", "S -2.64 -3.56 -1.25"], "landing_from_above": ["W 0.88 -1.85 0.55", "Pt -0.91 1.50 -0.06", "S 0.88 0.43 1.16", "S -1.30 -0.35 -1.58", "S -0.86 3.50 1.26", "S -2.67 2.57 -1.23", "Pt 2.65 -4.59 0.13", "Pt 0.88 -0.90 -1.78", "S 2.78 -2.60 1.52", "S 0.88 -3.54 -1.17", "Pt 2.67 1.50 -0.06", "S 4.41 0.50 1.23", "S 3.06 -0.35 -1.58", "Pt 0.88 4.54 0.02", "S 2.62 3.50 1.26", "S 0.88 2.52 -1.29", "Pt 4.43 -1.54 0.01", "S 4.43 2.57 -1.23", "Pt -4.42 1.52 0.01", "S -2.65 0.50 1.23", "S -4.47 -0.53 -1.22", "Pt -0.89 -4.59 0.13", "Pt -2.67 -1.54 0.01", "S -1.01 -2.60 1.52", "S -2.63 -3.60 -1.16"], "deepest_minimum": ["W 0.65 -1.18 -0.46", "Pt -0.87 1.53 -0.17", "S 0.89 0.54 1.19", "S -1.12 -0.43 -1.65", "S -0.87 3.50 1.13", "S -2.66 2.59 -1.37", "Pt 2.68 -4.54 0.06", "Pt 0.90 -2.22 1.81", "S 3.08 -2.73 1.62", "S 0.88 -3.46 -1.17", "Pt 2.67 1.56 -0.09", "S 4.41 0.56 1.20", "S 2.64 -0.50 -1.34", "Pt 0.89 4.58 -0.07", "S 2.65 3.57 1.17", "S 0.91 2.57 -1.37", "Pt 4.43 -1.51 0.04", "S 4.43 2.57 -1.33", "Pt -4.40 1.55 -0.09", "S -2.62 0.55 1.13", "S -4.41 -0.49 -1.35", "Pt -0.91 -4.55 0.05", "Pt -2.67 -1.51 -0.06", "S -1.30 -2.69 1.54", "S -2.65 -3.56 -1.25"], "top_of_the_path": ["W 0.69 -0.62 -0.17", "Pt -0.93 1.64 0.03", "S 0.80 0.82 1.58", "S -1.05 -0.22 -1.54", "S -0.87 3.58 1.37", "S -2.66 2.60 -1.25", "Pt 2.87 -4.72 0.16", "Pt 1.24 -2.96 -0.58", "S 2.70 -2.63 1.28", "S 0.28 -3.97 -2.26", "Pt 2.62 1.61 0.13", "S 4.40 0.54 1.35", "S 2.71 -0.41 -1.21", "Pt 0.90 4.63 0.13", "S 2.66 3.63 1.40", "S 0.89 2.63 -1.18", "Pt 4.43 -1.51 0.09", "S 4.37 2.56 -1.16", "Pt -4.43 1.57 -0.01", "S -2.67 0.53 1.22", "S -4.50 -0.45 -1.29", "Pt -1.00 -4.61 -0.25", "Pt -2.68 -1.45 -0.15", "S -0.76 -2.39 0.90", "S -2.78 -3.52 -1.36"]}, "notes_on_the_results": {"doubts": ["The finer k-mesh moved r²SCAN+rVV10's binding energy from 6.27 to 5.98 eV, so it probably depends on the cell's size too."]}, "run_times": ["relaxation with r²SCAN+rVV10 in our DFT code (3 atoms): 8 s on 8 vCPUs (AMD EPYC).", "starting structures, relaxed by the learned potential PET-MAD-S 1.6 (48 atoms): 29 s on 4 vCPUs (AMD EPYC).", "r²SCAN+rVV10 relaxations in our DFT code, with searches for lower electronic states, 21 runs (48 to 49 atoms): 41 to 871 s each on 16 vCPUs (AMD EPYC, AMD EPYC 9755, Intel Xeon).", "a search for resting places and paths, by the learned potential PET-MAD-S 1.6 (49 atoms): 1,087 s on 8 vCPUs (AMD EPYC).", "r²SCAN+rVV10 climbing elastic band in our DFT code, with a search for lower electronic states at its top, 8 runs (49 atoms): 817 to 3,540 s each on 16 vCPUs (AMD EPYC, Intel Xeon).", "single points in our DFT code, with searches for lower electronic states, by r²SCAN+rVV10, rev-vdW-DF2, RPBE, 5 runs (1 to 49 atoms): 76 to 808 s each on 16 vCPUs (AMD EPYC, AMD EPYC 9755, Intel Xeon).", "HSE06+rVV10 single point in our DFT code, started from r²SCAN+rVV10's, with searches for lower electronic states, 3 runs (1 to 49 atoms): 13 to 75 s each on one H200.", "HSE06+rVV10 single point in our DFT code, started from r²SCAN+rVV10's, with searches for lower electronic states, 2 runs (48 to 49 atoms): 26 to 36 s each on one H100.", "single points in our DFT code, with searches for lower electronic states, by r²SCAN+rVV10 (48 atoms): 302 s on 16 vCPUs (AMD EPYC).", "r²SCAN+rVV10 relaxation of the solid metal in our DFT code (1 atoms): 15 s on 8 vCPUs (AMD EPYC)."]}